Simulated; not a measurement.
{"formula": "MoTe2", "space_group": "R3m", "property": "refractive index and optical absorption", "method": {"name": "r²SCAN+rVV10 by independent particles, moved to HSE06's gap, without excitons, local fields, phonons or spin–orbit coupling", "program": "dft", "known_error": "In our tests on 54 crystals with direct gaps over 1.2 eV, it missed the refractive index measured below the gap by 3% on average, while Abbe numbers were about a quarter too high, and absorption near the edge was often only half the measured."}, "notes": ["Local fields would lower the index and the absorption most for light polarised perpendicular to its layers. In our tests on four layered semiconductors, that index less the one within the layers was 0.2 to 0.6 too high, so a large birefringence may be half the real one, and a small one many times too small or of the wrong sign. If p, d or f levels of Te form a band edge, spin–orbit coupling mixes them, which can shrink the spread between polarisations.", "The onsets share the error of HSE06's gap. In our tests on 150 semiconductors to which it gave 1 to 4 eV, HSE06 missed the measured gap by 0.3 eV on average, and was up to about 1 eV too narrow in ionic ones.", "Coordinates of k are in the reciprocal axes of the conventional cell.", "The remaining notes are on the crystal's structure and ground state.", "Without spin–orbit coupling, a narrow gap in r²SCAN+rVV10 of a compound of Sb, Te, Hg or Tl can be too wide as well as too narrow."], "caution": "Some of these results are doubtful; see the notes after them.", "values": {"refractive_index_at_long_wavelengths": 3.87, "electronic_permittivity": 15.0, "refractive_index_at_589_nm": 4.75, "refractive_index_at_589_nm_by_polarisation": {"across c": 5.09, "along c": 4.13}, "birefringence_at_long_wavelengths": 0.801, "birefringence_at_589_nm": 0.954, "abbe_number": null, "onset_of_direct_absorption_at_1_per_μm_eV": 1.48, "onset_above_band_gap_eV": 0.24, "onset_of_direct_absorption_at_10_per_μm_eV": 1.51, "direct_absorption_at_589_nm_per_μm": 28, "efficiency_of_an_ideal_solar_cell_0.5_μm_thick_by_direct_absorption_percent": 25.7}, "measured": ["Measured on MoTe2 (2H, P63/mmc): electronic permittivity 8.4 (along c, from reflectance at 1.6 um, at liquid-nitrogen temperature).", "Measured on MoTe2 (2H, P63/mmc): electronic permittivity 8.4 (along c, 77 K, derived from reflectance at 1.6 um, liquid-nitrogen temperature).", "Measured on MoTe2 (2H, P63/mmc): refractive index 4.84 (at 1550 nm, in the basal plane, spectroscopic ellipsometry).", "Measured on MoTe2 (2H, P63/mmc): refractive index 3.3 (at 1550 nm, along c, spectroscopic ellipsometry).", "Measured on MoTe2 (2H, P63/mmc): refractive index 4.9 (single crystal, in the basal plane, 77 K, long-wavelength limit, n-type).", "Measured on MoTe2 (P63/mmc): size of the birefringence 1.54 (roughly, negative, for light of 1,550 nm, by spectroscopic ellipsometry, on exfoliated multilayer flakes)."], "structure": {"cell": {"a": 3.546, "c": 21.337}, "sites": [["Mo", "3a", 0, 0, 0], ["Te", "3a", 0, 0, 0.2494], ["Te", "3a", 0, 0, 0.4174]], "relaxed_in": "r²SCAN+rVV10", "starting_structure": "a calculated one from the Alexandria database"}, "ground_state": {"method": "r²SCAN+rVV10", "program": "dft", "energy_above_hull_meV_per_atom": 0, "magnetic_order": "none"}, "notes_on_the_results": {"notes": ["Every transition is moved up by 0.33 eV, which makes the least direct gap 1.48 eV, as in HSE06. The band gap in HSE06 is 1.24 eV, and without phonons nothing is absorbed between the two.", "The transition across r²SCAN+rVV10's least direct gap, at a point near k = (0.34, 0.33, 0.5), is allowed: its Kane energy 2|p|²/m is 1.4 eV, as a mean over polarisations (2.1 across c and 0.02 along c).", "Some polarisation reaches 1 per μm at 1.48 eV, and at 1.88 eV all of them do, a spread of 0.40 eV. By axis, it is first reached at 1.48 eV across c and 1.88 eV along c.", "Up to 8 eV, the mean ε₂, smoothed, has peaks of 14 at 2.2 eV, 18 at 3.0 eV, 17 at 4.2 eV and 15 at 5.3 eV.", "Light of 589 nm lies above the direct gap, so the index there is the real part of a complex one, which we haven't tested and which can change fast with the wavelength. The mean index doesn't rise from 656 nm to 486, where it is 4.85 and 3.94, so it has no Abbe number.", "Sunlight (AM1.5G) offers 38.0 mA/cm² above the band gap of 1.24 eV, of which a film 500 nm thick on a mirror, with no reflection at its front, absorbs 29.8. With only the radiative loss of a perfect absorber with that gap, a film's efficiency would be 25.7%.", "Spin–orbit coupling, which is left out, narrows the least direct gap by 0.22 eV, and may move the onsets by as much."]}, "run_times": {"this_property": ["HSE06 single point with band energies (3 atoms, 256 k-points, bands at 4 k-points): 43 s on 16 vCPUs (AMD EPYC).", "HSE06 single point (3 atoms, 256 k-points): 16 s on 16 vCPUs (AMD EPYC).", "r²SCAN+rVV10 single point with independent-particle optics, 2 runs (3 atoms, 400 k-points): 16 s (1 k-point for the optics, 11 empty bands) and 1.8 min (20 empty bands) on 4 vCPUs (AMD EPYC).", "Together these used 24 vCPU-minutes."]}}